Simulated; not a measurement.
{"formula": "YbCo5P3", "space_group": "Pnma", "property": "relaxed structure and formation energy", "method": {"name": "r²SCAN", "program": "dft", "known_error": "On magnetic metals in our tests, it missed measured formation enthalpies by 0.08 eV per atom and volumes by 2% on average. Its competing phases and elements may have used any of our builds. Put on one zero, their energies agreed within 0.13 meV per atom in nine of ten, but about one magnetic run in fifty ended in another state."}, "notes": ["A learned potential took the relaxation's first steps, and DFT finished it. No distortion of lower symmetry was looked for, except any that an order of spins or orbitals brings, so the crystal may be unstable against one.", "The values with spin–orbit coupling rest on a further run, with no atom moved and the spins started along c. All the others leave it out.", "The hull is built from a list of measured and predicted phases of these elements, in the same method. Most of those were relaxed by a learned potential and then loosely by DFT, which in a few left the potential's cell as it was.", "In our tests the cohesive energies of 22 transition metals missed by 0.4 eV per atom on average, and a compound carries its elements' errors in proportion.", "The states at the Fermi level are averaged over about 0.1 eV.", "A label such as Co1 counts that element's sites, in the structure's order.", "The formation energy is relative to fcc Yb, ferromagnetic fcc Co (lower in r²SCAN than its usual form) and black P (measured enthalpies usually start from red P or else from white P, which lies higher).", "r²SCAN binds trivalent Yb too weakly, by about 0.6 eV for each Yb atom beyond its usual error, and divalent YbCl₂ by 0.4, in our tests against measurement. It also puts Yb's filled 4f levels too high, which narrows the gap of a compound of divalent Yb or closes it. r²SCAN puts the magnetic metals Cr, Fe and Co too low in energy beside many of their compounds, so one that has been made can seem unstable, most of all where that element is among its competing phases. In our tests, the formation energies of CoSb, Co₂P, Zr₂Co, HfCo₂, FeGe, FeSi and Cr₃Si lay about 0.1 to 0.2 eV per atom above measured ones, but those of Pt's alloys with Cr or Fe (CrPt₃, FePt, FePt₃ and Fe₃Pt) lay about as far below.", "r²SCAN can give a metal moments that are too large, or that the real one lacks, and can choose the wrong order."], "caution": "Some of these results are doubtful; see the notes after them.", "values": {"formation_energy_eV_per_atom": -0.731, "energy_above_hull_meV_per_atom": 0, "cohesive_energy_eV_per_atom": 4.71, "band_gap_eV": 0.0, "states_at_fermi_level_per_eV_per_atom": 0.58, "unenhanced_sommerfeld_coefficient_mJ_per_K2_per_mol_of_atoms": 1.36, "density_g_per_cm3": 8.71, "volume_Å3_per_atom": 11.88, "magnetic_order": "ferromagnetic", "kind_of_order_is_decided_in_this_method": true, "net_moment_μB_per_formula_unit": 2.68, "formation_energy_with_spin_orbit_eV_per_atom": -0.741, "band_gap_with_spin_orbit_eV": 0.0, "states_at_fermi_level_with_spin_orbit_per_eV_per_atom": 0.78, "dimensions_of_bonding": 3, "is_polar": false, "nearest_neighbours_Å": {"Co–P": 2.14, "Yb–P": 2.73}, "neighbours": {"Yb": "6 P (2 at 2.73, 2 at 2.79 and 2 at 2.81 Å), 11 Co at 2.86 to 3.29 Å and 2 Yb at 3.62 Å [YbP₆ trigonal prism; 2 more P at 3.63 to 3.70 Å]", "Co1 and Co2": "4 P at 2.14 to 2.31 Å, 5 Co at 2.52 to 2.71 Å and 3 Yb at 2.96 to 3.08 Å [CoP₄ tetrahedron, angles 103 to 113°]", "Co3": "4 P (1 at 2.15, 1 at 2.16 and 2 at 2.22 Å), 7 Co at 2.48 to 2.69 Å and 1 Yb at 2.94 Å [CoP₄ tetrahedron, angles 99 to 113°]", "Co4": "4 P (1 at 2.26, 1 at 2.28 and 2 at 2.30 Å), 5 Co (1 at 2.52, 2 at 2.66 and 2 at 2.71 Å) and 3 Yb (2 at 2.86 and 1 at 3.09 Å) [CoP₄ tetrahedron, angles 104 to 112°]", "Co5": "5 P (1 at 2.23, 2 at 2.51 and 2 at 2.53 Å) and 8 Co at 2.54 to 2.71 Å", "P1": "7 Co (5 at 2.14 to 2.24 and 2 at 2.53 Å) and 2 Yb at 2.79 Å", "P2": "7 Co at 2.15 to 2.51 Å and 2 Yb at 2.73 Å", "P3": "7 Co at 2.23 to 2.31 Å and 2 Yb at 2.81 Å"}, "lowest_mixture_of_other_formulas": [{"formula": "Yb2Co12P7", "space_group": "P-6", "share_of_atoms": 0.636, "formation_energy_eV_per_atom": -0.693, "structure_is_from": "the Materials Project"}, {"formula": "Yb5Co19P12", "space_group": "P-62m", "share_of_atoms": 0.364, "formation_energy_eV_per_atom": -0.779, "structure_is_by_analogy": true}], "energy_above_that_mixture_meV_per_atom": -7}, "structure": {"cell": {"a": 11.65, "b": 3.62, "c": 10.139}, "sites": [["Yb", "4c", 0.2027, 0.25, 0.0824], ["Co", "4c", 0.1745, 0.25, 0.7799], ["Co", "4c", 0.198, 0.25, 0.3808], ["Co", "4c", 0.4337, 0.25, 0.9656], ["Co", "4c", 0.4875, 0.25, 0.595], ["Co", "4c", 0.4868, 0.25, 0.2086], ["P", "4c", 0.1149, 0.25, 0.5799], ["P", "4c", 0.3656, 0.25, 0.7686], ["P", "4c", 0.3914, 0.25, 0.3994]], "relaxed_in": "r²SCAN", "before_relaxation": {"source": "a calculated one from the Materials Project", "space_group": "Pnma", "cell": {"a": 11.691, "b": 3.603, "c": 10.232}, "sites": [["Yb", "4c", 0.2038, 0.25, 0.0831], ["Co", "4c", 0.1758, 0.25, 0.7797], ["Co", "4c", 0.1985, 0.25, 0.3825], ["Co", "4c", 0.4317, 0.25, 0.9672], ["Co", "4c", 0.4882, 0.25, 0.5928], ["Co", "4c", 0.4905, 0.25, 0.2168], ["P", "4c", 0.1118, 0.25, 0.5821], ["P", "4c", 0.3698, 0.25, 0.77], ["P", "4c", 0.3907, 0.25, 0.3991]]}}, "notes_on_the_results": {"notes": ["Through its 6 P, Yb shares faces with 2 Yb, edges with 12 Co, and corners with 18 Co. Through their 4 P, Co1, Co2 and Co4 each share edges with 3 Yb and 5 Co, and corners with 2 Yb and 14 Co (Co–P–Co 103 to 147°). Through its 4 P, Co3 shares edges with 1 Yb and 7 Co, and corners with 6 Yb and 10 Co (Co–P–Co 103 to 137°). Through its 5 P, Co5 shares edges with 2 Yb and 10 Co, and corners with 6 Yb and 10 Co (Co–P–Co 115 to 139°).", "Learned potentials relaxed some other structures of this formula and put them higher, and DFT didn't calculate them. The nearest is in space group Cmcm, and is estimated to lie about 60 meV per atom higher.", "The relaxed crystal is itself among the listed phases, one from the Materials Project, and the Materials Project or the COD lists a sample in its space group.", "Spin–orbit coupling's change in the states at the Fermi level is so large that it may come from a sharp peak in the density of states, and is then unreliable."]}, "run_times": {"relaxation_and_ground_state": ["The learned potential PET-OMat, first guess at the structure, which DFT may not use (36 atoms): 13 s on 4 vCPUs (AMD EPYC).", "r²SCAN single point (36 atoms, 24 k-points, spin-polarised): 75 s on 4 vCPUs (Intel Xeon).", "r²SCAN single point, 94 runs: from 20 s (36 atoms, 108 k-points, light settings) to 11 min (36 atoms, 108 k-points, spin-polarised, light settings) on 16 vCPUs, summing to 4.1 h.", "r²SCAN relaxation, 4 runs (36 atoms, spin-polarised): from 2.1 min (96 k-points, 6 steps) to 5.8 min (240 k-points, 6 steps) on 16 vCPUs (Intel Xeon), summing to 16 min.", "r²SCAN single point with band energies (36 atoms, 240 k-points, bands at 132 k-points, spin-polarised): 4.2 min on 16 vCPUs (Intel Xeon).", "r²SCAN single point with density of states (36 atoms, 48 k-points, 384-point k-mesh for the density of states, spin-polarised): 79 s on 16 vCPUs (Intel Xeon).", "r²SCAN+SOC single point with density of states (36 atoms, 48 k-points, 384-point k-mesh for the density of states): 7.1 min on 16 vCPUs (Intel Xeon).", "Together these used 73 vCPU-hours."]}}